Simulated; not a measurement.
{"formula": "Ru4CuGa5", "space_group": "P4/mmm", "property": "plasma frequency and Fermi velocity", "method": {"name": "r²SCAN", "program": "The DFT code and BoltzTraP2 26.3.1", "known_error": "In our tests on 28 metals, its plasma frequencies missed the measured ones by 13% in the median and were mostly too high, most of all in the magnets Fe and FeSn, at 1.7 and 2.6 times the measured."}, "notes": ["BoltzTraP2 interpolated the bands from 2420 irreducible k-points. The sums over the Fermi surface are at 300 K, without spin–orbit coupling. The plasma frequency is Drude's, unscreened. All electrons are taken to have one mean free path λ, which isn't calculated. Correlations that make electrons heavier are left out.", "These are the figures of the magnetic order that is given, and can change much with that order."], "caution": "The crystal's structure or ground state is in some doubt; see the notes after the results.", "values": {"plasma_frequency_eV": 5.42, "rms_fermi_velocity_1e5_m_per_s": 5.07, "resistivity_times_mean_free_path_1e-16_ohm_m2": 10.3, "lowest_plasma_frequency_eV": 3.59, "highest_plasma_frequency_eV": 6.13, "resistivity_times_mean_free_path_along_best_axis_1e-16_ohm_m2": 7.98, "resistivity_times_mean_free_path_along_worst_axis_1e-16_ohm_m2": 24.6, "spin_polarisation_of_current_percent": 0}, "structure": {"cell": {"a": 3.041, "c": 14.535}, "sites": [["Ru", "2g", 0, 0, 0.1923], ["Ru", "2g", 0, 0, 0.3983], ["Cu", "1a", 0, 0, 0], ["Ga", "1d", 0.5, 0.5, 0.5], ["Ga", "2h", 0.5, 0.5, 0.1004], ["Ga", "2h", 0.5, 0.5, 0.2975]], "relaxed_in": "r²SCAN", "starting_structure": "a calculated one from the Alexandria database"}, "ground_state": {"method": "r²SCAN", "program": "dft", "energy_above_hull_meV_per_atom": 49, "magnetic_order": "ferromagnetic", "kind_of_order_is_decided_in_this_method": false}, "notes_on_the_results": {"notes": ["The plasma frequency is 6.13 eV in the ab plane and 3.59 along c, with a root mean square of 5.42.", "The resistivity times λ is 7.98 × 10⁻¹⁶ Ω m² in the ab plane and 24.6 along c, with a harmonic mean of 10.3.", "The mean plasma frequency is 3.83 eV for the majority spin and 3.84 eV for the minority spin, which add in squares. In these sums the two spins have 0.24 and 0.34 states per eV and atom, with root-mean-square velocities of 5.56 and 4.70 × 10⁵ m/s. With one relaxation time, the current's spin polarisation is 0%.", "The remaining notes are on the crystal's structure and ground state.", "The magnetic order is undecided, since the lowest states are too close to rank with confidence. DFT often gives a metal weak moments that the real one lacks, so this one's may not be real."]}, "run_times": {"this_property": ["r²SCAN single point with band energies, 13 runs (10 atoms, 676 k-points, spin-polarised): from 12 s (bands at 70 k-points) to 44 s (bands at 320 k-points) on 16 vCPUs (AMD EPYC), summing to 6.1 min.", "BoltzTraP2, band interpolation and Boltzmann transport, 5 runs (10 atoms, 18 bands): from 11 s (70 irreducible k-points) to 62 s (2,420 irreducible k-points) on 4 vCPUs (Intel Xeon), summing to 2.0 min.", "Together these used 1.8 vCPU-hours."]}}